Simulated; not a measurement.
{"material": "amorphous Y₀.₆Ge₀.₄O₁.₇ on GaN", "family": "amorphous insulators on GaN and silicon carbide", "design": {"channel": "GaN", "host": "Y", "guest": "Ge", "share": 0.4, "nitrogen": 0}, "what": "one periodic stack of amorphous Y₀.₆Ge₀.₄O₁.₇ and GaN(0001), with two interfaces", "formula": "Ga120Y24Ge16H18N120O77", "method": "Quenched from the melt with the learned potential PET-MAD, and partly relaxed in r²SCAN with the channel's inner planes held. The barriers use this stack's line-up, HSE06 edges for the channel, and dielectric-dependent PBE0 edges for the vibrating glass. The channel is two mirrored halves, whose backs are capped with hydrogen and face each other across a gap.", "check_against_measurements": {"summary": "Barriers for holes were compared with 18 photoemission values from three groups, mostly of simple oxides on GaN. A change of insulator within one group's values was 0.63 eV off, against 1.03 eV for predicting no change, but among the metal oxides alone it was hardly better than predicting no change. Barriers for electrons failed the same check (1.6 eV off, no better than no change), and oxynitrides, the interface's own dipole and the other properties are unchecked.", "properties": {"barrier for holes": {"bar": "missed, with an error in a change of 0.63 eV, where 0.5 was allowed and predicting no change gives 1.03", "least_change_taken_as_resolved": "0.65 eV"}}, "failed": {"barrier for electrons": "an error in a change of 1.63 eV, against a bar of 0.50 and 1.60 for predicting no change"}}, "known_limit": "Against 12 measured cases on GaN and SiC, ten of this method's conduction edges were within about 0.8 eV, as often high as low. MgO's was about 3 eV too low, and that of an oxide of Al and Ti 1.5 eV too high. So a change in the barrier for electrons between insulators was no better than predicting none.", "caveats": ["By our own rule, a cell is partly crystallised if its cations' strongest Bragg peak is over half a perfect crystal's. Glassy ones have 0.15 to 0.4 of it, and some lie between.", "The hybrid's gaps of these glasses can miss those of real films by about 2 eV either way. Silica's is 9.9 eV against a measured 8.9 (Afanas'ev and Stesmans, 2000), and MgO's barriers on GaN are 2.3 eV for holes and 0.1 for electrons, against a measured 1.2 and 2.8 (Supardan and colleagues, 2019)."], "quench_ps": 13.8, "partly_crystallised": false, "strongest_bragg_peak_of_the_cations": 0.241, "barriers_ev": {"electrons": 1.403, "holes": 1.207}, "r2scan_gap_at_one_k_point_ev": 2.258, "largest_force_left_ev_angstrom": 0.116, "structure_from_learned_potential": {"lattice_angstrom": [[9.567, 5.524, 0.0], [-9.567, 5.524, 0.0], [0.0, 0.0, 47.052]], "sites_fractional": [["Ga", 0.0006, 0.5009, 0.5955], ["Ga", 0.1634, 0.8336, 0.5946], ["Ga", 0.0028, 0.9987, 0.5985], ["Ga", 0.1594, 0.3333, 0.597], ["Ga", 0.3375, 0.6692, 0.5958], ["Ga", 0.3335, 0.1694, 0.5984], ["Ga", 0.4961, 0.4975, 0.5963], ["Ga", 0.6662, 0.829, 0.5946], ["Ga", 0.4944, 0.0037, 0.596], ["Ga", 0.673, 0.3302, 0.5963], ["Ga", 0.8245, 0.6603, 0.5966], ["Ga", 0.8293, 0.1576, 0.5954], ["N", 0.1688, 0.6684, 0.5828], ["N", 0.327, 0.0012, 0.5826], ["N", 0.1657, 0.1672, 0.5836], ["N", 0.3294, 0.4999, 0.5826], ["N", 0.5001, 0.8375, 0.5827], ["N", 0.5042, 0.3319, 0.584], ["N", 0.6619, 0.6612, 0.5814], ["N", 0.8369, 0.9955, 0.5828], ["N", 0.6649, 0.1625, 0.5819], ["N", 0.8343, 0.4995, 0.5825], ["N", 0.9944, 0.8287, 0.5836], ["N", 0.9922, 0.3307, 0.5827], ["Ga", 0.1672, 0.6668, 0.5409], ["Ga", 0.3329, 0.0009, 0.5411], ["Ga", 0.1666, 0.1665, 0.542], ["Ga", 0.3328, 0.4998, 0.5413], ["Ga", 0.5, 0.8342, 0.5412], ["Ga", 0.5006, 0.3329, 0.5419], ["Ga", 0.666, 0.6655, 0.5407], ["Ga", 0.8345, 0.9994, 0.5413], ["Ga", 0.6665, 0.1663, 0.5409], ["Ga", 0.8332, 0.4999, 0.5411], ["Ga", 0.9986, 0.833, 0.5415], ["Ga", 0.9992, 0.3329, 0.5412], ["N", 0.0, 0.5, 0.5275], ["N", 0.1667, 0.8333, 0.5275], ["N", 0.0, 0.0, 0.5275], ["N", 0.1667, 0.3333, 0.5275], ["N", 0.3333, 0.6667, 0.5275], ["N", 0.3333, 0.1667, 0.5275], ["N", 0.5, 0.5, 0.5275], ["N", 0.6667, 0.8333, 0.5275], ["N", 0.5, 0.0, 0.5275], ["N", 0.6667, 0.3333, 0.5275], ["N", 0.8333, 0.6667, 0.5275], ["N", 0.8333, 0.1667, 0.5275], ["Ga", 0.0, 0.5, 0.4859], ["Ga", 0.1667, 0.8333, 0.4859], ["Ga", 0.0, 0.0, 0.4859], ["Ga", 0.1667, 0.3333, 0.4859], ["Ga", 0.3333, 0.6667, 0.4859], ["Ga", 0.3333, 0.1667, 0.4859], ["Ga", 0.5, 0.5, 0.4859], ["Ga", 0.6667, 0.8333, 0.4859], ["Ga", 0.5, 0.0, 0.4859], ["Ga", 0.6667, 0.3333, 0.4859], ["Ga", 0.8333, 0.6667, 0.4859], ["Ga", 0.8333, 0.1667, 0.4859], ["N", 0.1667, 0.6667, 0.4723], ["N", 0.3333, 1.0, 0.4723], ["N", 0.1667, 0.1667, 0.4723], ["N", 0.3333, 0.5, 0.4723], ["N", 0.5, 0.8333, 0.4723], ["N", 0.5, 0.3333, 0.4723], ["N", 0.6667, 0.6667, 0.4723], ["N", 0.8333, 1.0, 0.4723], ["N", 0.6667, 0.1667, 0.4723], ["N", 0.8333, 0.5, 0.4723], ["N", 0.0, 0.8333, 0.4723], ["N", 1.0, 0.3333, 0.4723], ["Ga", 0.1667, 0.6667, 0.4307], ["Ga", 0.3333, 1.0, 0.4307], ["Ga", 0.1667, 0.1667, 0.4307], ["Ga", 0.3333, 0.5, 0.4307], ["Ga", 0.5, 0.8333, 0.4307], ["Ga", 0.5, 0.3333, 0.4307], ["Ga", 0.6667, 0.6667, 0.4307], ["Ga", 0.8333, 1.0, 0.4307], ["Ga", 0.6667, 0.1667, 0.4307], ["Ga", 0.8333, 0.5, 0.4307], ["Ga", 0.0, 0.8333, 0.4307], ["Ga", 1.0, 0.3333, 0.4307], ["N", 0.0, 0.5, 0.4171], ["N", 0.1667, 0.8333, 0.4171], ["N", 0.0, 0.0, 0.4171], ["N", 0.1667, 0.3333, 0.4171], ["N", 0.3333, 0.6667, 0.4171], ["N", 0.3333, 0.1667, 0.4171], ["N", 0.5, 0.5, 0.4171], ["N", 0.6667, 0.8333, 0.4171], ["N", 0.5, 0.0, 0.4171], ["N", 0.6667, 0.3333, 0.4171], ["N", 0.8333, 0.6667, 0.4171], ["N", 0.8333, 0.1667, 0.4171], ["Ga", 0.0, 0.5, 0.3755], ["Ga", 0.1667, 0.8333, 0.3755], ["Ga", 0.0, 0.0, 0.3755], ["Ga", 0.1667, 0.3333, 0.3755], ["Ga", 0.3333, 0.6667, 0.3755], ["Ga", 0.3333, 0.1667, 0.3755], ["Ga", 0.5, 0.5, 0.3755], ["Ga", 0.6667, 0.8333, 0.3755], ["Ga", 0.5, 0.0, 0.3755], ["Ga", 0.6667, 0.3333, 0.3755], ["Ga", 0.8333, 0.6667, 0.3755], ["Ga", 0.8333, 0.1667, 0.3755], ["N", 0.1667, 0.6667, 0.3619], ["N", 0.3333, 1.0, 0.3619], ["N", 0.1667, 0.1667, 0.3619], ["N", 0.3333, 0.5, 0.3619], ["N", 0.5, 0.8333, 0.3619], ["N", 0.5, 0.3333, 0.3619], ["N", 0.6667, 0.6667, 0.3619], ["N", 0.8333, 1.0, 0.3619], ["N", 0.6667, 0.1667, 0.3619], ["N", 0.8333, 0.5, 0.3619], ["N", 0.0, 0.8333, 0.3619], ["N", 1.0, 0.3333, 0.3619], ["H", 0.3333, 1.0, 0.3402], ["H", 0.1667, 0.1667, 0.3402], ["H", 0.3333, 0.5, 0.3402], ["H", 0.5, 0.8333, 0.3402], ["H", 0.6667, 0.6667, 0.3402], ["H", 0.6667, 0.1667, 0.3402], ["H", 0.8333, 0.5, 0.3402], ["H", 0.0, 0.8333, 0.3402], ["H", 1.0, 0.3333, 0.3402], ["Ga", 0.9956, 0.4929, 0.9972], ["Ga", 0.1654, 0.8336, 0.999], ["Ga", 0.0002, 0.9996, 0.003], ["Ga", 0.164, 0.3332, 0.0046], ["Ga", 0.3275, 0.6621, 0.9962], ["Ga", 0.3325, 0.1652, 0.0003], ["Ga", 0.4972, 0.4978, 0.9996], ["Ga", 0.6633, 0.8296, 0.0062], ["Ga", 0.4983, 0.9989, 0.9972], ["Ga", 0.6643, 0.3297, 0.9994], ["Ga", 0.8351, 0.667, 0.9998], ["Ga", 0.8301, 0.1645, 0.0012], ["N", 0.1619, 0.6637, 0.0115], ["N", 0.3314, 0.9978, 0.0132], ["N", 0.1657, 0.165, 0.0154], ["N", 0.3333, 0.503, 0.0138], ["N", 0.4949, 0.828, 0.0124], ["N", 0.4993, 0.3327, 0.0132], ["N", 0.6665, 0.664, 0.0136], ["N", 0.8312, 0.9966, 0.0141], ["N", 0.6607, 0.1612, 0.0141], ["N", 0.8329, 0.4996, 0.0126], ["N", 0.0005, 0.833, 0.0143], ["N", 0.9956, 0.3317, 0.0151], ["Ga", 0.1656, 0.6657, 0.0538], ["Ga", 0.3331, 0.9996, 0.0546], ["Ga", 0.1675, 0.1665, 0.0562], ["Ga", 0.3344, 0.502, 0.0551], ["Ga", 0.497, 0.8327, 0.0549], ["Ga", 0.5003, 0.3331, 0.0548], ["Ga", 0.6669, 0.6648, 0.0557], ["Ga", 0.8341, 0.0011, 0.0562], ["Ga", 0.6649, 0.1657, 0.0549], ["Ga", 0.8339, 0.4995, 0.0543], ["Ga", 0.0007, 0.8327, 0.0554], ["Ga", 0.999, 0.334, 0.0558], ["N", 0.0, 0.5, 0.0688], ["N", 0.1667, 0.8333, 0.0688], ["N", 0.0, 0.0, 0.0688], ["N", 0.1667, 0.3333, 0.0688], ["N", 0.3333, 0.6667, 0.0688], ["N", 0.3333, 0.1667, 0.0688], ["N", 0.5, 0.5, 0.0688], ["N", 0.6667, 0.8333, 0.0688], ["N", 0.5, 0.0, 0.0688], ["N", 0.6667, 0.3333, 0.0688], ["N", 0.8333, 0.6667, 0.0688], ["N", 0.8333, 0.1667, 0.0688], ["Ga", 0.0, 0.5, 0.1104], ["Ga", 0.1667, 0.8333, 0.1104], ["Ga", 0.0, 0.0, 0.1104], ["Ga", 0.1667, 0.3333, 0.1104], ["Ga", 0.3333, 0.6667, 0.1104], ["Ga", 0.3333, 0.1667, 0.1104], ["Ga", 0.5, 0.5, 0.1104], ["Ga", 0.6667, 0.8333, 0.1104], ["Ga", 0.5, 0.0, 0.1104], ["Ga", 0.6667, 0.3333, 0.1104], ["Ga", 0.8333, 0.6667, 0.1104], ["Ga", 0.8333, 0.1667, 0.1104], ["N", 0.1667, 0.6667, 0.124], ["N", 0.3333, 1.0, 0.124], ["N", 0.1667, 0.1667, 0.124], ["N", 0.3333, 0.5, 0.124], ["N", 0.5, 0.8333, 0.124], ["N", 0.5, 0.3333, 0.124], ["N", 0.6667, 0.6667, 0.124], ["N", 0.8333, 1.0, 0.124], ["N", 0.6667, 0.1667, 0.124], ["N", 0.8333, 0.5, 0.124], ["N", 0.0, 0.8333, 0.124], ["N", 1.0, 0.3333, 0.124], ["Ga", 0.1667, 0.6667, 0.1656], ["Ga", 0.3333, 1.0, 0.1656], ["Ga", 0.1667, 0.1667, 0.1656], ["Ga", 0.3333, 0.5, 0.1656], ["Ga", 0.5, 0.8333, 0.1656], ["Ga", 0.5, 0.3333, 0.1656], ["Ga", 0.6667, 0.6667, 0.1656], ["Ga", 0.8333, 1.0, 0.1656], ["Ga", 0.6667, 0.1667, 0.1656], ["Ga", 0.8333, 0.5, 0.1656], ["Ga", 0.0, 0.8333, 0.1656], ["Ga", 1.0, 0.3333, 0.1656], ["N", 0.0, 0.5, 0.1792], ["N", 0.1667, 0.8333, 0.1792], ["N", 0.0, 0.0, 0.1792], ["N", 0.1667, 0.3333, 0.1792], ["N", 0.3333, 0.6667, 0.1792], ["N", 0.3333, 0.1667, 0.1792], ["N", 0.5, 0.5, 0.1792], ["N", 0.6667, 0.8333, 0.1792], ["N", 0.5, 0.0, 0.1792], ["N", 0.6667, 0.3333, 0.1792], ["N", 0.8333, 0.6667, 0.1792], ["N", 0.8333, 0.1667, 0.1792], ["Ga", 0.0, 0.5, 0.2208], ["Ga", 0.1667, 0.8333, 0.2208], ["Ga", 0.0, 0.0, 0.2208], ["Ga", 0.1667, 0.3333, 0.2208], ["Ga", 0.3333, 0.6667, 0.2208], ["Ga", 0.3333, 0.1667, 0.2208], ["Ga", 0.5, 0.5, 0.2208], ["Ga", 0.6667, 0.8333, 0.2208], ["Ga", 0.5, 0.0, 0.2208], ["Ga", 0.6667, 0.3333, 0.2208], ["Ga", 0.8333, 0.6667, 0.2208], ["Ga", 0.8333, 0.1667, 0.2208], ["N", 0.1667, 0.6667, 0.2344], ["N", 0.3333, 1.0, 0.2344], ["N", 0.1667, 0.1667, 0.2344], ["N", 0.3333, 0.5, 0.2344], ["N", 0.5, 0.8333, 0.2344], ["N", 0.5, 0.3333, 0.2344], ["N", 0.6667, 0.6667, 0.2344], ["N", 0.8333, 1.0, 0.2344], ["N", 0.6667, 0.1667, 0.2344], ["N", 0.8333, 0.5, 0.2344], ["N", 0.0, 0.8333, 0.2344], ["N", 1.0, 0.3333, 0.2344], ["H", 0.3333, 1.0, 0.2561], ["H", 0.1667, 0.1667, 0.2561], ["H", 0.3333, 0.5, 0.2561], ["H", 0.5, 0.8333, 0.2561], ["H", 0.6667, 0.6667, 0.2561], ["H", 0.6667, 0.1667, 0.2561], ["H", 0.8333, 0.5, 0.2561], ["H", 0.0, 0.8333, 0.2561], ["H", 1.0, 0.3333, 0.2561], ["Ge", 0.0085, 0.5204, 0.8705], ["Y", 0.8907, 0.0114, 0.7569], ["O", 0.49, 0.5079, 0.9617], ["Y", 0.627, 0.6407, 0.6611], ["O", 0.339, 0.1856, 0.6374], ["O", 0.3367, 0.5578, 0.8485], ["O", 0.1539, 0.8215, 0.6372], ["O", 0.0718, 0.8674, 0.8028], ["Y", 0.611, 0.4024, 0.7251], ["Y", 0.2655, 0.0712, 0.7378], ["O", 0.6429, 0.8779, 0.7536], ["O", 0.6093, 0.7999, 0.6893], ["O", 0.9881, 0.4669, 0.7664], ["O", 0.4664, 0.4899, 0.6346], ["O", 0.6179, 0.9692, 0.8128], ["O", 0.3362, 0.7035, 0.6365], ["Ge", 0.9926, 0.8417, 0.9456], ["O", 0.4781, 0.1736, 0.7195], ["O", 0.8424, 0.1469, 0.7319], ["O", 0.363, 0.842, 0.8848], ["Ge", 0.8141, 0.2949, 0.9474], ["O", 0.3461, 0.1391, 0.7866], ["O", 0.6674, 0.7275, 0.9205], ["Y", 0.3154, 0.8283, 0.9323], ["Y", 0.7553, 0.5177, 0.8341], ["O", 0.8271, 0.4472, 0.8701], ["O", 0.941, 0.7732, 0.6796], ["O", 0.0308, 0.3831, 0.8529], ["O", 0.7257, 0.3034, 0.7466], ["O", 0.3098, 0.1633, 0.9615], ["Y", 0.8181, 0.0807, 0.8383], ["O", 0.1131, 0.105, 0.7588], ["Y", 0.1433, 0.0804, 0.8826], ["O", 0.2212, 0.9931, 0.6852], ["Y", 0.6131, 0.0728, 0.7278], ["Ge", 0.8708, 0.7159, 0.714], ["O", 0.3856, 0.5254, 0.9082], ["O", 0.5691, 0.4388, 0.906], ["O", 0.904, 0.3523, 0.6784], ["O", 0.8803, 0.5611, 0.7184], ["O", 0.7991, 0.5374, 0.7855], ["Ge", 0.5346, 0.8758, 0.7818], ["O", 0.4239, 0.9082, 0.6982], ["O", 0.2924, 0.6475, 0.9574], ["O", 0.1562, 0.3142, 0.966], ["O", 0.2542, 0.232, 0.7047], ["Y", 0.7862, 0.8171, 0.8825], ["O", 0.8208, 0.1541, 0.963], ["Ge", 0.8125, 0.3864, 0.7784], ["O", 0.4335, 0.7072, 0.7948], ["Y", 0.4641, 0.4612, 0.867], ["O", 0.8481, 0.7067, 0.9616], ["O", 0.0238, 0.9888, 0.6381], ["O", 0.7313, 0.3252, 0.6347], ["O", 0.1606, 0.3986, 0.7375], ["Y", 0.5062, 0.1214, 0.8096], ["O", 0.1788, 0.8314, 0.7358], ["O", 0.1084, 0.5672, 0.9008], ["Y", 0.1511, 0.1184, 0.8035], ["Y", 0.6165, 0.278, 0.8905], ["Y", 0.4534, 0.1418, 0.6702], ["O", 0.9803, 0.4451, 0.9585], ["O", 0.3633, 0.0977, 0.8969], ["Y", 0.222, 0.5476, 0.7774], ["O", 0.4617, 0.9604, 0.9603], ["O", 0.0193, 0.0075, 0.9621], ["O", 0.0231, 0.5429, 0.6352], ["O", 0.1573, 0.6635, 0.6867], ["O", 0.7874, 0.6249, 0.6347], ["O", 0.3768, 0.5104, 0.6928], ["O", 0.6428, 0.8, 0.6325], ["O", 0.7436, 0.2829, 0.8082], ["O", 0.7987, 0.107, 0.6342], ["Ge", 0.1781, 0.6771, 0.6494], ["O", 0.1535, 0.6825, 0.7981], ["Ge", 0.1695, 0.1774, 0.9502], ["O", 0.4845, 0.9921, 0.7678], ["O", 0.3501, 0.8911, 0.8278], ["Ge", 0.2732, 0.778, 0.7143], ["Ge", 0.7825, 0.2234, 0.6558], ["O", 0.2354, 0.2746, 0.8531], ["Y", 0.0136, 0.7075, 0.7687], ["O", 0.1412, 0.8331, 0.9583], ["Ge", 0.0905, 0.9139, 0.6604], ["Y", 0.2883, 0.3333, 0.6583], ["Y", 0.9552, 0.3628, 0.7234], ["Ge", 0.5402, 0.5573, 0.927], ["O", 0.4813, 0.0233, 0.6344], ["O", 0.5407, 0.1011, 0.857], ["O", 0.5571, 0.3496, 0.8463], ["Y", 0.183, 0.4613, 0.9295], ["O", 0.6814, 0.3223, 0.9612], ["O", 0.9163, 0.822, 0.7436], ["O", 0.0357, 0.6657, 0.848], ["O", 0.6694, 0.9042, 0.8645], ["O", 0.9182, 0.0584, 0.801], ["Y", 0.4687, 0.7923, 0.8459], ["Ge", 0.3674, 0.9895, 0.8694], ["Y", 0.8407, 0.513, 0.6649], ["O", 0.9983, 0.8793, 0.9099], ["O", 0.9509, 0.0193, 0.8614], ["Y", 0.5545, 0.8993, 0.6573], ["O", 0.1521, 0.223, 0.9162], ["O", 0.6738, 0.6385, 0.8536], ["Y", 0.5252, 0.6856, 0.7259], ["O", 0.6183, 0.3926, 0.68], ["O", 0.6886, 0.6322, 0.7106], ["O", 0.324, 0.686, 0.7374], ["O", 0.1759, 0.3608, 0.8037], ["O", 0.6516, 0.1175, 0.6803], ["Ge", 0.1891, 0.3973, 0.8399], ["O", 0.7859, 0.2683, 0.9117], ["Ge", 0.1623, 0.8078, 0.8251], ["O", 0.4461, 0.4543, 0.7438], ["O", 0.2041, 0.9592, 0.8525], ["O", 0.1353, 0.3362, 0.6347], ["Ge", 0.2973, 0.3881, 0.7214]]}, "structure_after_r2scan": {"lattice_angstrom": [[9.567, 5.524, 0.0], [-9.567, 5.524, 0.0], [0.0, 0.0, 47.052]], "sites_fractional": [["Ga", 0.0021, 0.5026, 0.5955], ["Ga", 0.165, 0.8347, 0.5947], ["Ga", 0.0051, 0.0003, 0.5983], ["Ga", 0.1616, 0.3348, 0.597], ["Ga", 0.3392, 0.6707, 0.5957], ["Ga", 0.3356, 0.171, 0.5984], ["Ga", 0.4975, 0.4987, 0.5961], ["Ga", 0.6676, 0.8304, 0.5949], ["Ga", 0.4962, 0.0052, 0.5962], ["Ga", 0.6748, 0.3318, 0.5963], ["Ga", 0.8255, 0.6616, 0.5968], ["Ga", 0.831, 0.1594, 0.5954], ["N", 0.1704, 0.6699, 0.5827], ["N", 0.3286, 0.0023, 0.5827], ["N", 0.1678, 0.1687, 0.5836], ["N", 0.3309, 0.5014, 0.5824], ["N", 0.5018, 0.839, 0.5827], ["N", 0.506, 0.3334, 0.5838], ["N", 0.6632, 0.6628, 0.5814], ["N", 0.8385, 0.9971, 0.5829], ["N", 0.6668, 0.1642, 0.5819], ["N", 0.836, 0.5012, 0.5825], ["N", 0.996, 0.8298, 0.5836], ["N", 0.9941, 0.3323, 0.5828], ["Ga", 0.1675, 0.6671, 0.541], ["Ga", 0.333, 0.0011, 0.5412], ["Ga", 0.167, 0.1668, 0.542], ["Ga", 0.3329, 0.5001, 0.5412], ["Ga", 0.5003, 0.8344, 0.5412], ["Ga", 0.5009, 0.3332, 0.5419], ["Ga", 0.6661, 0.6657, 0.5408], ["Ga", 0.8347, 0.9996, 0.5413], ["Ga", 0.6667, 0.1665, 0.5409], ["Ga", 0.8334, 0.5002, 0.5412], ["Ga", 0.9987, 0.833, 0.5416], ["Ga", 0.9994, 0.3332, 0.5413], ["N", 0.0, 0.5, 0.5275], ["N", 0.1667, 0.8333, 0.5275], ["N", 0.0, 0.0, 0.5275], ["N", 0.1667, 0.3333, 0.5275], ["N", 0.3333, 0.6667, 0.5275], ["N", 0.3333, 0.1667, 0.5275], ["N", 0.5, 0.5, 0.5275], ["N", 0.6667, 0.8333, 0.5275], ["N", 0.5, 0.0, 0.5275], ["N", 0.6667, 0.3333, 0.5275], ["N", 0.8333, 0.6667, 0.5275], ["N", 0.8333, 0.1667, 0.5275], ["Ga", 0.0, 0.5, 0.4859], ["Ga", 0.1667, 0.8333, 0.4859], ["Ga", 0.0, 0.0, 0.4859], ["Ga", 0.1667, 0.3333, 0.4859], ["Ga", 0.3333, 0.6667, 0.4859], ["Ga", 0.3333, 0.1667, 0.4859], ["Ga", 0.5, 0.5, 0.4859], ["Ga", 0.6667, 0.8333, 0.4859], ["Ga", 0.5, 0.0, 0.4859], ["Ga", 0.6667, 0.3333, 0.4859], ["Ga", 0.8333, 0.6667, 0.4859], ["Ga", 0.8333, 0.1667, 0.4859], ["N", 0.1667, 0.6667, 0.4723], ["N", 0.3333, 1.0, 0.4723], ["N", 0.1667, 0.1667, 0.4723], ["N", 0.3333, 0.5, 0.4723], ["N", 0.5, 0.8333, 0.4723], ["N", 0.5, 0.3333, 0.4723], ["N", 0.6667, 0.6667, 0.4723], ["N", 0.8333, 1.0, 0.4723], ["N", 0.6667, 0.1667, 0.4723], ["N", 0.8333, 0.5, 0.4723], ["N", 0.0, 0.8333, 0.4723], ["N", 1.0, 0.3333, 0.4723], ["Ga", 0.1667, 0.6667, 0.4307], ["Ga", 0.3333, 1.0, 0.4307], ["Ga", 0.1667, 0.1667, 0.4307], ["Ga", 0.3333, 0.5, 0.4307], ["Ga", 0.5, 0.8333, 0.4307], ["Ga", 0.5, 0.3333, 0.4307], ["Ga", 0.6667, 0.6667, 0.4307], ["Ga", 0.8333, 1.0, 0.4307], ["Ga", 0.6667, 0.1667, 0.4307], ["Ga", 0.8333, 0.5, 0.4307], ["Ga", 0.0, 0.8333, 0.4307], ["Ga", 1.0, 0.3333, 0.4307], ["N", 0.0, 0.5, 0.4171], ["N", 0.1667, 0.8333, 0.4171], ["N", 0.0, 0.0, 0.4171], ["N", 0.1667, 0.3333, 0.4171], ["N", 0.3333, 0.6667, 0.4171], ["N", 0.3333, 0.1667, 0.4171], ["N", 0.5, 0.5, 0.4171], ["N", 0.6667, 0.8333, 0.4171], ["N", 0.5, 0.0, 0.4171], ["N", 0.6667, 0.3333, 0.4171], ["N", 0.8333, 0.6667, 0.4171], ["N", 0.8333, 0.1667, 0.4171], ["Ga", 0.0, 0.5, 0.3755], ["Ga", 0.1667, 0.8333, 0.3755], ["Ga", 0.0, 0.0, 0.3755], ["Ga", 0.1667, 0.3333, 0.3755], ["Ga", 0.3333, 0.6667, 0.3755], ["Ga", 0.3333, 0.1667, 0.3755], ["Ga", 0.5, 0.5, 0.3755], ["Ga", 0.6667, 0.8333, 0.3755], ["Ga", 0.5, 0.0, 0.3755], ["Ga", 0.6667, 0.3333, 0.3755], ["Ga", 0.8333, 0.6667, 0.3755], ["Ga", 0.8333, 0.1667, 0.3755], ["N", 0.1667, 0.6667, 0.3619], ["N", 0.3333, 1.0, 0.3619], ["N", 0.1667, 0.1667, 0.3619], ["N", 0.3333, 0.5, 0.3619], ["N", 0.5, 0.8333, 0.3619], ["N", 0.5, 0.3333, 0.3619], ["N", 0.6667, 0.6667, 0.3619], ["N", 0.8333, 1.0, 0.3619], ["N", 0.6667, 0.1667, 0.3619], ["N", 0.8333, 0.5, 0.3619], ["N", 0.0, 0.8333, 0.3619], ["N", 1.0, 0.3333, 0.3619], ["H", 0.3333, 1.0, 0.3402], ["H", 0.1667, 0.1667, 0.3402], ["H", 0.3333, 0.5, 0.3402], ["H", 0.5, 0.8333, 0.3402], ["H", 0.6667, 0.6667, 0.3402], ["H", 0.6667, 0.1667, 0.3402], ["H", 0.8333, 0.5, 0.3402], ["H", 0.0, 0.8333, 0.3402], ["H", 1.0, 0.3333, 0.3402], ["Ga", 0.9983, 0.4952, 0.9975], ["Ga", 0.1671, 0.8345, 0.9994], ["Ga", 0.0026, 0.0015, 0.0028], ["Ga", 0.1656, 0.3348, 0.0035], ["Ga", 0.3304, 0.6664, 0.9959], ["Ga", 0.3351, 0.1667, 0.0002], ["Ga", 0.4985, 0.4984, 0.9988], ["Ga", 0.6651, 0.831, 0.0059], ["Ga", 0.503, 0.0032, 0.9978], ["Ga", 0.6679, 0.3322, 0.999], ["Ga", 0.8371, 0.6685, 0.9999], ["Ga", 0.8327, 0.1659, 0.0012], ["N", 0.1643, 0.6653, 0.0117], ["N", 0.3336, 0.9991, 0.0132], ["N", 0.168, 0.1674, 0.0151], ["N", 0.3351, 0.5048, 0.0132], ["N", 0.4975, 0.8309, 0.0124], ["N", 0.502, 0.3342, 0.013], ["N", 0.6673, 0.6646, 0.0133], ["N", 0.8334, 0.9978, 0.014], ["N", 0.6652, 0.1651, 0.0143], ["N", 0.8357, 0.5018, 0.0128], ["N", 0.0027, 0.8351, 0.0143], ["N", 0.9985, 0.3335, 0.015], ["Ga", 0.1659, 0.6657, 0.0539], ["Ga", 0.3333, 0.9998, 0.0546], ["Ga", 0.1677, 0.1671, 0.056], ["Ga", 0.3343, 0.5021, 0.0547], ["Ga", 0.4972, 0.8329, 0.0548], ["Ga", 0.5007, 0.3334, 0.0546], ["Ga", 0.6667, 0.6647, 0.0555], ["Ga", 0.8343, 0.0012, 0.0561], ["Ga", 0.6656, 0.1664, 0.055], ["Ga", 0.8342, 0.4997, 0.0544], ["Ga", 0.0009, 0.833, 0.0555], ["Ga", 0.9996, 0.3342, 0.0556], ["N", 0.0, 0.5, 0.0688], ["N", 0.1667, 0.8333, 0.0688], ["N", 0.0, 0.0, 0.0688], ["N", 0.1667, 0.3333, 0.0688], ["N", 0.3333, 0.6667, 0.0688], ["N", 0.3333, 0.1667, 0.0688], ["N", 0.5, 0.5, 0.0688], ["N", 0.6667, 0.8333, 0.0688], ["N", 0.5, 0.0, 0.0688], ["N", 0.6667, 0.3333, 0.0688], ["N", 0.8333, 0.6667, 0.0688], ["N", 0.8333, 0.1667, 0.0688], ["Ga", 0.0, 0.5, 0.1104], ["Ga", 0.1667, 0.8333, 0.1104], ["Ga", 0.0, 0.0, 0.1104], ["Ga", 0.1667, 0.3333, 0.1104], ["Ga", 0.3333, 0.6667, 0.1104], ["Ga", 0.3333, 0.1667, 0.1104], ["Ga", 0.5, 0.5, 0.1104], ["Ga", 0.6667, 0.8333, 0.1104], ["Ga", 0.5, 0.0, 0.1104], ["Ga", 0.6667, 0.3333, 0.1104], ["Ga", 0.8333, 0.6667, 0.1104], ["Ga", 0.8333, 0.1667, 0.1104], ["N", 0.1667, 0.6667, 0.124], ["N", 0.3333, 1.0, 0.124], ["N", 0.1667, 0.1667, 0.124], ["N", 0.3333, 0.5, 0.124], ["N", 0.5, 0.8333, 0.124], ["N", 0.5, 0.3333, 0.124], ["N", 0.6667, 0.6667, 0.124], ["N", 0.8333, 1.0, 0.124], ["N", 0.6667, 0.1667, 0.124], ["N", 0.8333, 0.5, 0.124], ["N", 0.0, 0.8333, 0.124], ["N", 1.0, 0.3333, 0.124], ["Ga", 0.1667, 0.6667, 0.1656], ["Ga", 0.3333, 1.0, 0.1656], ["Ga", 0.1667, 0.1667, 0.1656], ["Ga", 0.3333, 0.5, 0.1656], ["Ga", 0.5, 0.8333, 0.1656], ["Ga", 0.5, 0.3333, 0.1656], ["Ga", 0.6667, 0.6667, 0.1656], ["Ga", 0.8333, 1.0, 0.1656], ["Ga", 0.6667, 0.1667, 0.1656], ["Ga", 0.8333, 0.5, 0.1656], ["Ga", 0.0, 0.8333, 0.1656], ["Ga", 1.0, 0.3333, 0.1656], ["N", 0.0, 0.5, 0.1792], ["N", 0.1667, 0.8333, 0.1792], ["N", 0.0, 0.0, 0.1792], ["N", 0.1667, 0.3333, 0.1792], ["N", 0.3333, 0.6667, 0.1792], ["N", 0.3333, 0.1667, 0.1792], ["N", 0.5, 0.5, 0.1792], ["N", 0.6667, 0.8333, 0.1792], ["N", 0.5, 0.0, 0.1792], ["N", 0.6667, 0.3333, 0.1792], ["N", 0.8333, 0.6667, 0.1792], ["N", 0.8333, 0.1667, 0.1792], ["Ga", 0.0, 0.5, 0.2208], ["Ga", 0.1667, 0.8333, 0.2208], ["Ga", 0.0, 0.0, 0.2208], ["Ga", 0.1667, 0.3333, 0.2208], ["Ga", 0.3333, 0.6667, 0.2208], ["Ga", 0.3333, 0.1667, 0.2208], ["Ga", 0.5, 0.5, 0.2208], ["Ga", 0.6667, 0.8333, 0.2208], ["Ga", 0.5, 0.0, 0.2208], ["Ga", 0.6667, 0.3333, 0.2208], ["Ga", 0.8333, 0.6667, 0.2208], ["Ga", 0.8333, 0.1667, 0.2208], ["N", 0.1667, 0.6667, 0.2344], ["N", 0.3333, 1.0, 0.2344], ["N", 0.1667, 0.1667, 0.2344], ["N", 0.3333, 0.5, 0.2344], ["N", 0.5, 0.8333, 0.2344], ["N", 0.5, 0.3333, 0.2344], ["N", 0.6667, 0.6667, 0.2344], ["N", 0.8333, 1.0, 0.2344], ["N", 0.6667, 0.1667, 0.2344], ["N", 0.8333, 0.5, 0.2344], ["N", 0.0, 0.8333, 0.2344], ["N", 1.0, 0.3333, 0.2344], ["H", 0.3333, 1.0, 0.2561], ["H", 0.1667, 0.1667, 0.2561], ["H", 0.3333, 0.5, 0.2561], ["H", 0.5, 0.8333, 0.2561], ["H", 0.6667, 0.6667, 0.2561], ["H", 0.6667, 0.1667, 0.2561], ["H", 0.8333, 0.5, 0.2561], ["H", 0.0, 0.8333, 0.2561], ["H", 1.0, 0.3333, 0.2561], ["Ge", 1.0, 0.496, 0.8678], ["Y", 0.9025, 0.0206, 0.7564], ["O", 0.4848, 0.502, 0.9608], ["Y", 0.6252, 0.6421, 0.6617], ["O", 0.3439, 0.189, 0.6373], ["O", 0.3366, 0.5454, 0.847], ["O", 0.1598, 0.8255, 0.6371], ["O", 0.0774, 0.8645, 0.8038], ["Y", 0.6185, 0.4078, 0.7247], ["Y", 0.2767, 0.0748, 0.7388], ["O", 0.6556, 0.8884, 0.754], ["O", 0.6163, 0.8072, 0.6899], ["O", 0.9974, 0.4715, 0.7659], ["O", 0.4681, 0.4923, 0.6342], ["O", 0.6256, 0.9737, 0.8139], ["O", 0.3405, 0.7084, 0.636], ["Ge", 0.9977, 0.8438, 0.9461], ["O", 0.4875, 0.1788, 0.7199], ["O", 0.8539, 0.1542, 0.7309], ["O", 0.3727, 0.8235, 0.8856], ["Ge", 0.8233, 0.3002, 0.9476], ["O", 0.3499, 0.1327, 0.7876], ["O", 0.6736, 0.7082, 0.9187], ["Y", 0.3371, 0.8649, 0.9323], ["Y", 0.7485, 0.4995, 0.832], ["O", 0.8186, 0.4222, 0.8672], ["O", 0.9497, 0.7774, 0.679], ["O", 0.0248, 0.3623, 0.8492], ["O", 0.7372, 0.3103, 0.7451], ["O", 0.3143, 0.1663, 0.9615], ["Y", 0.8277, 0.0728, 0.8391], ["O", 0.1234, 0.1087, 0.759], ["Y", 0.1457, 0.0673, 0.8828], ["O", 0.2272, 0.9996, 0.685], ["Y", 0.6231, 0.0796, 0.728], ["Ge", 0.8811, 0.7222, 0.7136], ["O", 0.3884, 0.519, 0.9069], ["O", 0.5574, 0.4158, 0.9054], ["O", 0.91, 0.36, 0.678], ["O", 0.89, 0.5674, 0.7179], ["O", 0.806, 0.5434, 0.7838], ["Ge", 0.5464, 0.8843, 0.7824], ["O", 0.43, 0.9165, 0.6976], ["O", 0.3041, 0.6678, 0.9569], ["O", 0.1591, 0.3173, 0.9646], ["O", 0.2728, 0.2406, 0.7054], ["Y", 0.7913, 0.8016, 0.8813], ["O", 0.8303, 0.1594, 0.963], ["Ge", 0.8211, 0.3932, 0.7769], ["O", 0.4455, 0.7124, 0.7941], ["Y", 0.4612, 0.446, 0.8659], ["O", 0.8531, 0.7086, 0.9619], ["O", 0.0309, 0.9934, 0.6377], ["O", 0.7373, 0.3309, 0.6343], ["O", 0.1726, 0.4069, 0.7361], ["Y", 0.5122, 0.1252, 0.8118], ["O", 0.1874, 0.8348, 0.7355], ["O", 0.0994, 0.5375, 0.8977], ["Y", 0.1558, 0.1135, 0.8039], ["Y", 0.6183, 0.2641, 0.8913], ["Y", 0.4582, 0.1456, 0.6706], ["O", 0.9883, 0.4523, 0.9586], ["O", 0.3574, 0.0579, 0.9004], ["Y", 0.2337, 0.5514, 0.7768], ["O", 0.4873, 0.9858, 0.9602], ["O", 0.024, 0.0102, 0.962], ["O", 0.0266, 0.5481, 0.635], ["O", 0.1663, 0.6667, 0.6866], ["O", 0.787, 0.6276, 0.6347], ["O", 0.3947, 0.5177, 0.6925], ["O", 0.646, 0.8037, 0.6327], ["O", 0.7443, 0.2924, 0.8067], ["O", 0.8035, 0.1128, 0.6342], ["Ge", 0.1826, 0.6801, 0.6494], ["O", 0.164, 0.6852, 0.7971], ["Ge", 0.1746, 0.1803, 0.9495], ["O", 0.4959, 0.9998, 0.7684], ["O", 0.3528, 0.8811, 0.8299], ["Ge", 0.2826, 0.7831, 0.714], ["Ge", 0.7884, 0.2303, 0.6558], ["O", 0.2327, 0.2597, 0.8509], ["Y", 0.0226, 0.7134, 0.7686], ["O", 0.1485, 0.8393, 0.9587], ["Ge", 0.0973, 0.9189, 0.6603], ["Y", 0.2939, 0.3361, 0.6585], ["Y", 0.9663, 0.37, 0.7225], ["Ge", 0.5389, 0.5431, 0.926], ["O", 0.4869, 0.0279, 0.6344], ["O", 0.5401, 0.0906, 0.8588], ["O", 0.5474, 0.3295, 0.8437], ["Y", 0.1981, 0.4797, 0.93], ["O", 0.691, 0.33, 0.9609], ["O", 0.9276, 0.8302, 0.7428], ["O", 0.0301, 0.6448, 0.8461], ["O", 0.677, 0.891, 0.8637], ["O", 0.9257, 0.059, 0.801], ["Y", 0.4754, 0.7806, 0.8457], ["Ge", 0.3671, 0.9654, 0.8697], ["Y", 0.844, 0.5191, 0.6648], ["O", 0.0012, 0.8741, 0.9102], ["O", 0.9576, 0.004, 0.8606], ["Y", 0.563, 0.9072, 0.6577], ["O", 0.1621, 0.2167, 0.9147], ["O", 0.6702, 0.6202, 0.853], ["Y", 0.5395, 0.6948, 0.7268], ["O", 0.6215, 0.3962, 0.6796], ["O", 0.6992, 0.6389, 0.7099], ["O", 0.3369, 0.6932, 0.7367], ["O", 0.1854, 0.3601, 0.8015], ["O", 0.6583, 0.1246, 0.6803], ["Ge", 0.1895, 0.3858, 0.838], ["O", 0.7915, 0.2667, 0.9121], ["Ge", 0.1632, 0.7977, 0.8258], ["O", 0.4588, 0.4648, 0.7444], ["O", 0.2, 0.9364, 0.8548], ["O", 0.1422, 0.3411, 0.6347], ["Ge", 0.3124, 0.3973, 0.7214]]}, "definitions": "The barrier for holes is the channel's valence edge less the insulator's, and that for electrons is the insulator's conduction edge less the channel's. By our own rule, the glass's valence edge passes over one filled level for every 20 anions, which in oxides usually puts it 0.2 to 0.7 eV under the highest, and with nitrogen can put it further. Its conduction edge passes over up to as many empty levels that are spread over fewer than ten atoms.", "run_times": ["r²SCAN and HSE06 on the channel's crystal (4 atoms): 11 s on 16 vCPUs (Intel Xeon).", "melt, quench and vibrations of the glass with PET-MAD, 6 runs (108 atoms): 858 to 2,234 s each on 4 vCPUs (AMD EPYC, Intel Xeon).", "r²SCAN relaxation of the glass in the DFT code, 6 runs (108 atoms): 226 to 385 s each on 16 vCPUs (AMD EPYC, Intel Xeon).", "levels of the glass in the DFT code, once with HSE06 and twice with dielectric-dependent PBE0, 6 runs (108 atoms): 315 to 548 s each on 16 vCPUs (AMD EPYC).", "melt and quench of the insulator on the channel with PET-MAD, 10 runs (285 atoms): 666 to 1,454 s each on 16 vCPUs (AMD EPYC, Intel Xeon).", "r²SCAN relaxation of the stack in the DFT code, 10 runs (375 atoms): 498 to 761 s each on 16 vCPUs (AMD EPYC, Intel Xeon)."]}